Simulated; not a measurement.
{"formula": "NaGd(SO4)2·H2O", "space_group": "P3_221", "property": "electric field gradients and quadrupole couplings", "method": {"name": "r²SCAN", "program": "dft", "known_error": "In our tests on 74 crystals, none a known magnet or with a U, 83 quadrupole couplings lay typically 10% from the measured ones, but small ones can be far off, and in four salts with nearly degenerate d orbitals Fe's Mössbauer splittings were mostly 1.6 to 3 times too large."}, "notes": ["The gradients are for atoms at rest. Vzz is the tensor's principal value of largest size. A coupling is the size of eQVzz/h, for the isotope's tabulated quadrupole moment Q (Stone, IAEA, INDC(NDS)-0833, 2021). A site's number counts its element's sites in the structure's order.", "Spin–orbit coupling is left out, which can move the gradients at and beside Gd. In our tests it moved some heavy elements' by next to nothing, and Bi's in Bi₂Se₃ by over half.", "The gradient at Gd is less sure than the known error says: in our tests on three metals, Gd's was 0.4 to 1.6 times the measured one.", "The gradients are those of the magnetic state, whose order, uneven filling of the orbitals or slight distortion can give a site a gradient or an asymmetry that the structure's symmetry forbids. Where it makes a site's atoms differ, the largest is given. An NQR line leaves out the hyperfine field of that order, which would split it.", "Our tests had no ²H. Where water or a CH₃, NH₃ or NH₄ group turns, a measured coupling is an average, and can be far smaller.", "The remaining notes are on the crystal's structure and ground state.", "The gap in r²SCAN is typically 20 to 30% too narrow, by our tests.", "r²SCAN can choose the wrong magnetic order, or give one to a crystal that really has none."], "caution": "The crystal's structure or ground state is in some doubt; see the notes after the results.", "values": {"sites": {"Na": {"Vzz_1e21_V_per_m2": -0.95, "asymmetry": 0.58, "Vzz_axis": "at 30° to its shortest bond (to O)", "isotope": "23Na", "quadrupole_coupling_size_MHz": 2.39, "highest_NQR_line_MHz": 1.26}, "Gd": {"Vzz_1e21_V_per_m2": 5.2, "asymmetry": 0.77, "isotope": "155Gd", "quadrupole_coupling_size_MHz": 160, "highest_NQR_line_MHz": 87.5}, "H": {"Vzz_1e21_V_per_m2": 4.17, "asymmetry": 0.12, "isotope": "2H", "quadrupole_coupling_size_MHz": 0.288, "highest_NQR_line_MHz": 0.225}, "S": {"Vzz_1e21_V_per_m2": -0.37, "asymmetry": 0.76, "isotope": "33S", "quadrupole_coupling_size_MHz": 0.619, "highest_NQR_line_MHz": 0.338}, "O1": {"Vzz_1e21_V_per_m2": -16.2, "asymmetry": 0.67, "isotope": "17O", "quadrupole_coupling_size_MHz": 10.0, "highest_NQR_line_MHz": 2.8}, "O2": {"Vzz_1e21_V_per_m2": 13.6, "asymmetry": 0.06, "isotope": "17O", "quadrupole_coupling_size_MHz": 8.4, "highest_NQR_line_MHz": 2.52}, "O3": {"Vzz_1e21_V_per_m2": 12.8, "asymmetry": 0.18, "isotope": "17O", "quadrupole_coupling_size_MHz": 7.93, "highest_NQR_line_MHz": 2.37}, "O4": {"Vzz_1e21_V_per_m2": 12.9, "asymmetry": 0.18, "isotope": "17O", "quadrupole_coupling_size_MHz": 7.97, "highest_NQR_line_MHz": 2.38}, "O5": {"Vzz_1e21_V_per_m2": 13.5, "asymmetry": 0.16, "isotope": "17O", "quadrupole_coupling_size_MHz": 8.38, "highest_NQR_line_MHz": 2.5}}}, "structure": {"cell": {"a": 6.894, "c": 12.746}, "sites": [["Na", "3a", 0.4731, 0, "2/3"], ["Gd", "3b", 0.4364, 0, "1/6"], ["H", "6c", 0.0464, 0.9511, 0.459], ["S", "6c", 0.0135, 0.4563, 0.5915], ["O", "3b", 0.0852, 0, "1/6"], ["O", "6c", 0.1253, 0.6203, 0.1506], ["O", "6c", 0.1274, 0.3865, 0.0073], ["O", "6c", 0.1332, 0.6467, 0.6646], ["O", "6c", 0.1703, 0.4125, 0.5309]], "relaxed_in": "r²SCAN", "starting_structure": "a measured one from the Crystallography Open Database"}, "ground_state": {"method": "r²SCAN", "program": "dft", "energy_above_hull_meV_per_atom": 0, "magnetic_order": "ferromagnetic", "kind_of_order_is_decided_in_this_method": false}, "notes_on_the_results": {"notes": ["The remaining notes are on the crystal's structure and ground state.", "The magnetic order is undecided, since the lowest states are too close to rank with confidence."]}, "run_times": {"this_property": ["r²SCAN single point with electric field gradients (45 atoms, 144 k-points, spin-polarised): 2.4 min on 16 vCPUs (AMD EPYC)."]}}